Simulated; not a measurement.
{"material": "amorphous Al₅₅Ge₄₀Si₅ oxide", "family": "silicate glasses and oxynitrides", "design": {"base": "Al", "second": "Ge", "second_percent": 40, "third": "Si", "third_percent": 5, "fourth": null, "fourth_percent": 0, "nitrogen": 0}, "nominal_atomic_percent": {"Al": 20.18, "Ge": 14.68, "O": 63.3, "Si": 1.83}, "method": "The learned potential PET-MAD-S 1.6 cooled 6 melts of about 99 atoms (starting temperature 3300 to 3700 K) at 72 to 81 K/ps, with its pressure corrected to DFT's, to 45% of their starting temperature, and then to 300 K in a few ps. r²SCAN+rVV10 then relaxed each glass's atoms and volume at 0 K. Springs kept the hot anions from pairing. So fast a quench leaves more disorder than a real glass has, and the composition may really crystallise or unmix. VASP then calculated the cells in r²SCAN+rVV10 at one k-point, without spin. A learned potential proposes how the ions follow a strain or a field, and directions in which it slides are pinned. That can leave one cell's modulus a fifth too high. The moduli are Voigt's averages, an upper bound. Neighbours are counted within 1.32 times the cation's usual distance to its three nearest anions, and their means are over the cations. The mean bond length averages each kind of bond's median. The formation energy is from the elements' crystals and molecules, with no correction. The electrons' responses are plain r²SCAN's. The spectrum is of independent electrons on a finer mesh, with the empty bands raised by HSE06's shift. Tauc's line is fitted where α is 30,000 to 200,000 per cm, and no gap is given where it ends well below the cells' lowest transitions. The index is at 633 nm, from ε∞ in a finite field, with that spectrum's dispersion.", "check_against_measurements": {"summary": "Against measurements on dense films and bulk glasses of oxides and oxynitrides, this method's mean error, and its root-mean-square error in a change, were: density 1% low and 5% (45 cases); Young's modulus 18% low and 21% (29 cases); index 1% high and 3% (34 cases); dielectric constant κ 3% low and 37% (76 cases); Tauc gap 13% low and 23% (31 cases, and 1 with no value). Over amorphous materials of all sorts, they were 1% high and 2% for 50 bond lengths, and 1% high and 13% for 53 coordination numbers. No formation energy or thermal conductivity was compared.", "properties": {"density": {"bar": "met", "least_change_taken_as_resolved": "12%"}, "Young's modulus": {"bar": "missed, with an error in a change of 21% (23% among films), against a bar of 11% and 64% for predicting no change", "least_change_taken_as_resolved": "26%"}, "refractive index": {"bar": "missed, with an error in a change of 4.1% among films, against a bar of 3.5% and 19% for predicting no change", "least_change_taken_as_resolved": "7%"}, "dielectric constant κ": {"bar": "missed, with an error in a change of 37% (45% among films), against a bar of 15% and 90% for predicting no change", "least_change_taken_as_resolved": "57%"}, "Tauc gap": {"bar": "missed, with an error in a change of 23%, against a bar of 9% and 39% for predicting no change", "least_change_taken_as_resolved": "26%"}, "mean bond length": {"bar": "missed, with an error in a change of 2.7% among films, against a bar of 2% and 22% for predicting no change", "least_change_taken_as_resolved": "4%"}, "mean coordination number": {"bar": "missed, with an error in a change of 13% (15% among films), against a bar of 10% and 69% for predicting no change", "least_change_taken_as_resolved": "17%"}}}, "density_g_per_cm3": {"mean": 3.787, "standard_error": 0.091, "cells": 6}, "youngs_modulus_gpa": {"mean": 105.841, "standard_error": 7.071, "cells": 5}, "refractive_index": {"mean": 1.716, "standard_error": 0.012, "cells": 4}, "static_dielectric_constant": {"mean": 8.856, "standard_error": 0.496, "cells": 4}, "tauc_gap_ev": {"mean": 4.653, "standard_error": 0.03, "cells": 4}, "mean_coordination": {"mean": 4.569, "standard_error": 0.081, "cells": 6}, "mean_bond_length_angstrom": {"mean": 1.799, "standard_error": 0.005, "cells": 6}, "formation_energy_ev_per_atom": {"mean": -2.538, "standard_error": 0.011, "cells": 6}, "neighbours": {"Al": {"O": {"number": 4.692, "median_distance_angstrom": 1.823}}, "Ge": {"O": {"number": 4.471, "median_distance_angstrom": 1.785}}, "O": {"Al": {"number": 1.497, "median_distance_angstrom": 1.823}, "Ge": {"number": 1.035, "median_distance_angstrom": 1.785}, "Si": {"number": 0.117, "median_distance_angstrom": 1.627}}, "Si": {"O": {"number": 4.0, "median_distance_angstrom": 1.627}}}, "spectrum": {"note": "Near and below the gap it includes the defect states that so fast a quench leaves.", "photon_energy_ev": [3.7, 4.2, 4.7, 5.2, 5.7, 6.2, 6.7, 7.2, 7.7], "epsilon_2": [0.0, 0.001, 0.024, 0.104, 0.256, 0.461, 0.749, 0.94, 1.162]}, "notes_on_the_results": {"remarks": ["Cell 6 gave no elastic constants.", "HSE06's highest filled and lowest empty levels at Γ, which may be a defect's, lie 4.70, 4.24, 4.54, 4.62 eV apart in the cells. It puts the six levels on each side of the gap 1.31 eV further apart, on average, than r²SCAN does.", "Tauc's line is fitted to the cells' mean r²SCAN spectrum of independent electrons, raised by that much, where α is 30,000 to 200,000 cm⁻¹. α first reaches 10,000 cm⁻¹ at 5.05 eV and 100,000 cm⁻¹ at 6.45 eV.", "The cells' own indices are 1.743, 1.694, 1.700, 1.729, and those cells' mean density is 3.770 g/cm³."]}, "run_times": ["melt and quench on the learned potential PET-MAD-S 1.6, 6 runs (98 to 101 atoms): 3,517 to 4,672 s each on 4 vCPUs (AMD EPYC, Intel Xeon).", "r²SCAN+rVV10 relaxation in VASP, 6 runs (98 to 101 atoms): 454 to 1,153 s each on 16 vCPUs (AMD EPYC, Intel Xeon).", "r²SCAN response to a field in VASP, 4 runs (98 to 101 atoms): 627 to 1,432 s each on 16 vCPUs (AMD EPYC, Intel Xeon).", "r²SCAN+rVV10 force constants in VASP, 4 runs (98 to 101 atoms): 671 to 963 s each on 16 vCPUs (AMD EPYC, Intel Xeon).", "r²SCAN+rVV10 elastic constants in VASP, 6 runs (98 to 101 atoms): 1,191 to 2,549 s each on 16 vCPUs (AMD EPYC, Intel Xeon).", "HSE06 levels in VASP, 4 runs (98 to 101 atoms): 149 to 208 s each on 16 vCPUs (AMD EPYC, Intel Xeon).", "r²SCAN optical spectrum in VASP, 4 runs (98 to 101 atoms): 428 to 533 s each on 16 vCPUs (AMD EPYC, Intel Xeon)."]}